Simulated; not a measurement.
{"material": "amorphous SiO₂/largely crystalline HfO₂ with an oxide layer of 75% Y and 25% Tl", "family": "dipole layers between amorphous silica and largely crystalline hafnia", "design": {"dopant": "Tl", "codopant": "Y", "share": 75}, "added_cations_1e14_per_cm2": {"Tl": 1.81, "Y": 5.44}, "method": "Learned potentials made this structure. NEP89 quenched the two films, and PET-MAD relaxed them, and then, with every mass set to 25 u, melted the middle of the stack at 5000 K, held it at 3200 K for 4.5 ps, cooled it to 1400 K in 9 ps and then to 100 K, and relaxed it. r²SCAN at 500 eV (PAW, Γ point, dipole correction) then relaxed it for up to 12 steps, towards 0.12 eV/Å. Atoms tagged 0 stayed where the potentials put them, and those tagged 2 moved as one body. The undoped stacks' and crystalline oxides' values were calculated beforehand in the DFT code, with the same PAW files. A threshold shift is the vacuum step of a blank, which is the same stack with a layer of HfO₂, less this stack's.", "check_against_measurements": "This method missed its check: for six elements, differences between mean shifts were 0.32 V off, where 0.25 was allowed and predicting no change gives 0.44. That supports a large change's direction, and not its size. The other quantities are unchecked. No measured shift was compared for Tl. Measured with Y alone, in other stacks: −0.14 V for 0.1 nm of its oxide, and −0.22 V for 0.7 nm (Zheng et al., IEEE Transactions on Electron Devices, 2022).", "limits": "There is no silicon channel, gate metal or fixed charge, and the layer was put at the interface by hand. The potentials have no explicit long-range electrostatics. PET-MAD's energies favour large dipoles more than r²SCAN's do, so it probably exaggerates differences between layers. The slab's free faces can set its gap. The melt's height is fixed by an assumed volume for each oxide, which the added thickness mostly repeats.", "note": "This is one small glass. Its step scatters from glass to glass by 0.6 to 1.2 V, depending on the layer, so only the mean of many is a prediction. A state's shares are as the DFT code divides it among the atoms, and another division would give other shares.", "zero_of_the_shifts": "The blank only adds HfO₂ to HfO₂, which should shift nothing, yet its vacuum step lies 0.26 ± 0.05 V from that of the stack with no layer, for an unknown cause. So the zero of these shifts is unsure by about that much, and those from the blank were mostly more negative than the measured ones.", "threshold_shift_of_all_cells_V": {"mean": -0.614, "standard_error": 0.071, "cells": 126, "mean_from_the_stack_with_no_layer": -0.345}, "r2SCAN": {"vacuum_step_hafnia_less_silica_eV": -0.694, "slab_gap_eV": 3.55, "highest_filled_state_shares": {"O": 0.56, "Si": 0.01, "Hf": 0.05, "Y": 0.0, "Tl": 0.38}, "lowest_empty_state_shares": {"O": 0.4, "Si": 0.0, "Hf": 0.59, "Y": 0.0, "Tl": 0.0}, "threshold_shift_V": -1.309, "largest_force_left_eV_per_angstrom": 0.107, "dopants": {"Tl": {"effective_coordination_number": 7.08, "oxygen_bond_angstrom": 2.799, "share_of_its_oxygens_on_Si": 0.56, "share_of_its_oxygens_on_Hf": 0.5}, "Y": {"effective_coordination_number": 5.4, "oxygen_bond_angstrom": 2.273, "share_of_its_oxygens_on_Si": 0.57, "share_of_its_oxygens_on_Hf": 0.6}}, "Si_O_Si_bridges": 41, "oxygens_on_one_Si": 14, "O_O_bonds": 0}, "structure_from_the_learned_potentials": {"cell_angstrom": [10.5, 10.5, 30.0], "elements": "O O Si O Si Si Si O O O O Si O O O O O O O Si O Si O Si O Si Si O O Si O Si O O O O O Si O O Si O Si Si O O Si O O O O Si Si O O O Si O Si O O O O O O O O Si O Si Si O Hf O O Hf O Hf O O Hf O Hf O O O O O Hf Hf O O Hf O O O O Hf O O Hf O O O O O O O Hf Hf O O O O Hf O Hf O Hf Hf O O Hf Hf Hf O O Hf O O Hf O Hf O O O O Hf O Hf O O O O Y O O Y O Tl Y Y Tl Y O O Y O O O O O", "tags": "011100011011011010010101011011011011110001000101111110110001100010011101221111111222212112211211212112111122122121222221122211212222211122112121111111111111111111", "positions_angstrom": [[1.367, 3.552, 9.262], [1.092, 5.452, 11.068], [6.972, 4.694, 9.783], [5.015, 4.531, 13.251], [2.68, 0.043, 7.467], [1.785, 3.06, 7.766], [7.221, 2.867, 6.151], [4.798, 6.935, 12.459], [0.665, 8.056, 11.78], [1.906, 1.447, 7.699], [6.536, 8.69, 11.547], [4.972, 8.463, 12.056], [5.672, 4.278, 8.854], [4.936, 7.59, 15.393], [6.944, 6.162, 13.718], [3.459, 10.0, 8.813], [2.613, 3.96, 13.938], [0.466, 3.497, 6.84], [2.461, 7.602, 8.792], [2.35, 4.191, 15.528], [6.526, 1.433, 5.749], [0.798, 6.544, 15.073], [8.234, 2.994, 7.503], [7.46, 9.828, 10.803], [9.153, 5.465, 6.773], [5.868, 5.731, 12.568], [8.034, 10.086, 15.669], [6.089, 9.77, 6.983], [4.829, 9.405, 13.356], [5.32, 9.058, 14.904], [8.081, 5.749, 9.091], [0.104, 9.389, 11.101], [1.102, 2.822, 11.744], [5.876, 3.805, 6.364], [4.864, 10.302, 15.759], [0.678, 0.197, 11.808], [6.448, 5.51, 11.091], [1.704, 3.966, 10.799], [10.291, 7.312, 8.086], [7.688, 7.738, 7.561], [4.943, 3.433, 7.674], [0.164, 1.734, 13.964], [8.811, 6.591, 7.894], [9.366, 3.856, 6.62], [3.839, 0.305, 6.319], [3.854, 8.692, 10.933], [5.399, 0.698, 6.716], [3.259, 4.068, 11.291], [9.243, 1.907, 11.713], [9.486, 6.214, 12.443], [3.482, 5.238, 16.105], [0.541, 6.481, 12.179], [7.668, 2.236, 11.63], [5.242, 8.067, 8.773], [7.546, 3.311, 10.408], [0.896, 5.02, 15.593], [3.756, 8.474, 9.345], [8.5, 3.417, 5.231], [6.584, 8.789, 8.151], [4.101, 2.07, 12.897], [1.396, 6.508, 13.569], [1.533, 9.385, 7.17], [3.312, 3.668, 7.464], [7.314, 9.8, 9.2], [7.064, 2.642, 13.041], [0.505, 9.265, 9.563], [5.182, 1.82, 7.906], [0.191, 1.655, 12.381], [6.992, 0.778, 11.262], [3.7, 3.59, 12.803], [1.046, 8.33, 8.349], [8.942, 9.335, 11.361], [8.417, 9.585, 23.235], [4.919, 0.52, 24.762], [6.708, 4.059, 19.007], [7.218, 2.601, 17.167], [1.511, 9.374, 21.002], [4.926, 5.284, 19.312], [8.269, 6.818, 20.125], [5.109, 6.822, 20.689], [9.98, 2.922, 20.611], [10.165, 5.452, 22.953], [1.413, 4.333, 23.239], [3.167, 0.197, 22.95], [3.166, 5.444, 22.944], [9.629, 6.782, 17.749], [10.167, 0.202, 22.942], [5.052, 1.554, 20.871], [1.473, 10.351, 19.171], [6.667, 6.92, 24.335], [1.415, 0.519, 24.763], [5.7, 3.096, 15.9], [4.906, 0.109, 19.488], [1.412, 2.961, 24.713], [7.014, 9.107, 14.75], [9.039, 1.77, 17.401], [4.912, 2.962, 24.717], [8.365, 5.443, 18.447], [3.165, 2.918, 22.757], [6.508, 9.348, 19.187], [6.72, 2.798, 20.646], [8.414, 5.772, 24.769], [3.025, 1.134, 19.412], [1.296, 6.854, 20.676], [0.961, 10.161, 17.166], [1.997, 2.826, 16.288], [10.166, 8.175, 22.756], [6.666, 8.174, 22.752], [6.708, 8.076, 20.674], [10.167, 6.922, 24.341], [4.916, 5.771, 24.758], [4.957, 4.108, 21.13], [10.167, 2.926, 22.755], [9.642, 4.11, 19.017], [3.167, 6.917, 24.332], [3.166, 8.17, 22.748], [10.168, 1.669, 24.337], [6.668, 0.201, 22.945], [6.667, 1.667, 24.34], [3.307, 2.792, 20.6], [8.323, 1.624, 20.656], [8.418, 0.519, 24.763], [1.416, 9.584, 23.234], [3.167, 1.667, 24.341], [10.094, 7.829, 20.648], [0.182, 1.245, 19.655], [8.416, 8.214, 24.708], [3.124, 7.826, 20.585], [4.916, 8.212, 24.706], [8.418, 2.961, 24.71], [4.916, 4.329, 23.238], [6.667, 5.448, 22.947], [8.417, 4.336, 23.24], [8.281, 9.426, 17.135], [3.653, 3.808, 18.972], [8.47, 9.248, 21.112], [1.418, 8.212, 24.707], [4.918, 9.583, 23.234], [4.818, 9.354, 21.108], [10.159, 8.506, 16.86], [1.418, 5.771, 24.764], [6.429, 1.43, 18.666], [6.661, 2.922, 22.759], [1.43, 3.606, 21.002], [5.535, 1.583, 14.374], [7.414, 1.064, 15.589], [10.25, 8.994, 19.005], [5.765, 5.31, 15.692], [9.783, 7.157, 15.105], [8.987, 4.057, 14.124], [8.502, 0.128, 19.104], [0.322, 1.48, 16.08], [1.399, 4.968, 18.413], [3.574, 7.448, 17.104], [3.3, 6.51, 19.016], [7.791, 4.558, 16.689], [8.49, 7.789, 13.457], [1.515, 7.572, 16.139], [5.687, 6.232, 17.701], [9.501, 9.766, 15.045], [3.325, 9.101, 18.886], [8.334, 4.088, 21.218]]}, "structure_after_r2SCAN": {"cell_angstrom": [10.5, 10.5, 30.0], "elements": "O O Si O Si Si Si O O O O Si O O O O O O O Si O Si O Si O Si Si O O Si O Si O O O O O Si O O Si O Si Si O O Si O O O O Si Si O O O Si O Si O O O O O O O O Si O Si Si O Hf O O Hf O Hf O O Hf O Hf O O O O O Hf Hf O O Hf O O O O Hf O O Hf O O O O O O O Hf Hf O O O O Hf O Hf O Hf Hf O O Hf Hf Hf O O Hf O O Hf O Hf O O O O Hf O Hf O O O O Y O O Y O Tl Y Y Tl Y O O Y O O O O O", "tags": "011100011011011010010101011011011011110001000101111110110001100010011101221111111222212112211211212112111122122121222221122211212222211122112121111111111111111111", "positions_angstrom": [[1.367, 3.552, 9.262], [1.185, 5.543, 10.997], [6.978, 4.682, 9.782], [4.984, 4.472, 13.206], [2.68, 0.043, 7.467], [1.785, 3.06, 7.766], [7.221, 2.867, 6.151], [4.786, 6.887, 12.415], [0.667, 8.118, 11.831], [1.906, 1.447, 7.699], [6.532, 8.669, 11.545], [4.966, 8.423, 12.048], [5.672, 4.278, 8.854], [4.887, 7.447, 15.372], [6.934, 6.085, 13.692], [3.459, 10.0, 8.813], [2.589, 3.86, 13.879], [0.466, 3.497, 6.84], [2.461, 7.602, 8.792], [2.306, 4.047, 15.467], [6.526, 1.433, 5.749], [0.805, 6.445, 15.024], [8.234, 2.994, 7.503], [7.447, 9.824, 10.807], [9.153, 5.465, 6.773], [5.847, 5.679, 12.552], [7.978, 9.95, 15.63], [6.089, 9.77, 6.983], [4.797, 9.327, 13.369], [5.278, 8.92, 14.913], [8.081, 5.749, 9.091], [0.108, 9.426, 11.102], [0.951, 2.949, 11.757], [5.876, 3.805, 6.364], [4.827, 10.16, 15.78], [0.701, 0.268, 11.732], [6.442, 5.493, 11.077], [1.682, 4.002, 10.791], [10.291, 7.312, 8.086], [7.688, 7.738, 7.561], [4.943, 3.433, 7.674], [0.102, 1.697, 13.938], [8.811, 6.591, 7.894], [9.366, 3.856, 6.62], [3.839, 0.305, 6.319], [3.853, 8.692, 10.929], [5.399, 0.698, 6.716], [3.241, 3.98, 11.256], [9.178, 1.839, 11.691], [9.525, 6.205, 12.355], [3.44, 5.066, 16.072], [0.581, 6.514, 12.141], [7.617, 2.21, 11.63], [5.242, 8.067, 8.773], [7.529, 3.289, 10.4], [0.872, 4.907, 15.501], [3.756, 8.474, 9.345], [8.5, 3.417, 5.231], [6.584, 8.789, 8.151], [4.085, 1.983, 12.841], [1.434, 6.47, 13.533], [1.533, 9.385, 7.17], [3.312, 3.668, 7.464], [7.314, 9.8, 9.2], [7.01, 2.617, 13.038], [0.505, 9.265, 9.563], [5.182, 1.82, 7.906], [0.139, 1.682, 12.354], [6.925, 0.757, 11.261], [3.692, 3.505, 12.761], [1.046, 8.33, 8.349], [8.944, 9.362, 11.347], [8.313, 9.311, 23.198], [4.815, 0.247, 24.725], [6.616, 3.825, 18.943], [7.123, 2.42, 17.156], [1.393, 9.127, 20.964], [4.832, 5.043, 19.277], [8.163, 6.599, 20.065], [5.016, 6.58, 20.647], [9.882, 2.708, 20.566], [10.06, 5.179, 22.916], [1.308, 4.06, 23.202], [3.063, -0.077, 22.913], [3.061, 5.171, 22.907], [9.525, 6.588, 17.668], [10.063, -0.072, 22.905], [4.957, 1.314, 20.848], [1.365, 10.129, 19.147], [6.562, 6.647, 24.298], [1.31, 0.245, 24.726], [5.614, 2.924, 15.867], [4.805, -0.114, 19.468], [1.308, 2.688, 24.676], [6.966, 8.96, 14.721], [8.941, 1.578, 17.384], [4.807, 2.689, 24.68], [8.267, 5.259, 18.387], [3.06, 2.645, 22.72], [6.404, 9.121, 19.149], [6.628, 2.558, 20.607], [8.309, 5.499, 24.732], [2.92, 0.899, 19.416], [1.181, 6.621, 20.628], [0.867, 9.997, 17.138], [1.935, 2.672, 16.202], [10.061, 7.902, 22.719], [6.561, 7.9, 22.715], [6.603, 7.84, 20.634], [10.062, 6.649, 24.304], [4.812, 5.498, 24.721], [4.86, 3.869, 21.085], [10.063, 2.652, 22.718], [9.504, 3.907, 18.978], [3.062, 6.644, 24.295], [3.062, 7.897, 22.711], [10.063, 1.396, 24.3], [6.563, -0.072, 22.908], [6.562, 1.394, 24.303], [3.207, 2.563, 20.561], [8.237, 1.396, 20.629], [8.313, 0.246, 24.726], [1.312, 9.311, 23.197], [3.062, 1.394, 24.304], [9.99, 7.604, 20.608], [0.088, 1.033, 19.612], [8.311, 7.941, 24.672], [3.01, 7.581, 20.547], [4.811, 7.939, 24.669], [8.314, 2.687, 24.674], [4.811, 4.056, 23.201], [6.562, 5.175, 22.91], [8.312, 4.063, 23.204], [8.211, 9.253, 17.079], [3.567, 3.563, 18.93], [8.367, 9.001, 21.068], [1.314, 7.939, 24.67], [4.813, 9.31, 23.197], [4.715, 9.108, 21.067], [10.092, 8.337, 16.831], [1.314, 5.498, 24.727], [6.35, 1.21, 18.652], [6.557, 2.649, 22.723], [1.332, 3.38, 20.965], [5.482, 1.435, 14.332], [7.346, 0.917, 15.541], [10.155, 8.775, 18.959], [5.709, 5.141, 15.66], [9.784, 7.048, 15.032], [8.967, 4.035, 14.128], [8.39, -0.086, 19.073], [0.253, 1.322, 16.045], [1.292, 4.723, 18.346], [3.543, 7.27, 17.107], [3.208, 6.273, 18.98], [7.708, 4.364, 16.627], [8.479, 7.712, 13.411], [1.492, 7.435, 16.134], [5.62, 6.033, 17.686], [9.445, 9.656, 14.993], [3.221, 8.874, 18.848], [8.219, 3.847, 21.178]]}, "run_times": ["melt and quench of 2 cells with the learned potential PET-MAD, 64 runs (162 atoms): 1,993 to 5,493 s each on 4 vCPUs (AMD EPYC, Intel Xeon).", "r²SCAN relaxation, 126 runs (162 atoms): 98 to 1,571 s each on 16 vCPUs (AMD EPYC, Intel Xeon).", "HSE06 single point, 3 runs (162 atoms): 834 to 1,563 s each on 16 vCPUs (Intel Xeon)."]}